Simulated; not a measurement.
{"formula": "TiPtCu", "space_group": "Cmcm", "property": "plasma frequency and Fermi velocity", "method": {"name": "r²SCAN", "program": "The DFT code and BoltzTraP2 26.3.1", "known_error": "In our tests on 28 metals, its plasma frequencies missed the measured ones by 13% in the median and were mostly too high, most of all in the magnets Fe and FeSn, at 1.7 and 2.6 times the measured."}, "notes": ["BoltzTraP2 interpolated the bands from 375 irreducible k-points. The sums over the Fermi surface are at 300 K, without spin–orbit coupling. The plasma frequency is Drude's, unscreened. All electrons are taken to have one mean free path λ, which isn't calculated. Correlations that make electrons heavier are left out."], "values": {"plasma_frequency_eV": 4.01, "rms_fermi_velocity_1e5_m_per_s": 3.77, "resistivity_times_mean_free_path_1e-16_ohm_m2": 12.7, "lowest_plasma_frequency_eV": 2.47, "highest_plasma_frequency_eV": 5.31, "resistivity_times_mean_free_path_along_best_axis_1e-16_ohm_m2": 7.59, "resistivity_times_mean_free_path_along_worst_axis_1e-16_ohm_m2": 31.0}, "structure": {"cell": {"a": 3.694, "b": 11.745, "c": 3.917}, "sites": [["Ti", "4c", 0, 0.0948, 0.25], ["Pt", "4c", 0, 0.4166, 0.25], ["Cu", "4c", 0, 0.7509, 0.25]], "relaxed_in": "r²SCAN", "starting_structure": "a calculated one from the Alexandria database"}, "ground_state": {"method": "r²SCAN", "program": "dft", "energy_above_hull_meV_per_atom": 71, "magnetic_order": "none"}, "notes_on_the_results": {"notes": ["The plasma frequency is 5.31 eV along a, 3.73 along c and 2.47 along b, with a root mean square of 4.01. On their own k-mesh, these sums have 0.61 states per eV and atom at the Fermi level.", "The resistivity times λ is 7.59 × 10⁻¹⁶ Ω m² along a, 13.8 along c and 31.0 along b, with a harmonic mean of 12.7.", "The remaining notes are on the crystal's structure and ground state.", "The crystal lies 71 meV per atom above another structure of this formula, one built by analogy with a form of TiNiCu, in space group I4mm."]}, "run_times": {"this_property": ["r²SCAN single point with band energies, 2 runs (6 atoms, 540 k-points): 9 s (bands at 156 k-points) and 11 s (bands at 320 k-points) on 4 vCPUs (AMD EPYC).", "r²SCAN single point with band energies (6 atoms, 540 k-points, bands at 375 k-points): 16 s on 16 vCPUs (Intel Xeon).", "BoltzTraP2, band interpolation and Boltzmann transport, 2 runs (6 atoms, 6 bands): 7 s (156 irreducible k-points) and 7 s (375 irreducible k-points) on 4 vCPUs (Intel Xeon).", "Together these used 6.5 vCPU-minutes."]}}